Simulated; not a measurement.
{"material": "amorphous SiO₂/largely crystalline HfO₂ with an oxide layer of 50% Ba and 50% Yb", "family": "dipole layers between amorphous silica and largely crystalline hafnia", "design": {"dopant": "Ba", "codopant": "Yb", "share": 50}, "added_cations_1e14_per_cm2": {"Ba": 3.63, "Yb": 3.63}, "method": "Learned potentials made this structure. NEP89 quenched the two films, and PET-MAD relaxed them, and then, with every mass set to 25 u, melted the middle of the stack at 5000 K, held it at 3200 K for 4.5 ps, cooled it to 1400 K in 9 ps and then to 100 K, and relaxed it. r²SCAN in VASP at 420 eV (PAW, Γ point, dipole correction) then relaxed it for up to 12 steps, towards 0.12 eV/Å. Atoms tagged 0 stayed where the potentials put them, and those tagged 2 moved as one body. A threshold shift is the vacuum step of a blank, which is the same stack with a layer of HfO₂, less this stack's. The learned potential is poor for open 4f shells, so it melted Lu in place of Yb, and only the DFT relaxation tells the two apart. There Yb is trivalent, with its 4f electrons held in the core, so their levels are left out of the gap. Our DFT code has no PAW file of Eu, Gd or Yb with 4f in the core, so VASP calculated these cells. The undoped ones are our DFT code's.", "check_against_measurements": "This method missed its check: for six elements, differences between mean shifts were 0.32 V off, where 0.25 was allowed and predicting no change gives 0.44. That supports a large change's direction, and not its size. The other quantities are unchecked. No measured shift was compared for Ba. No measured shift was compared for Yb.", "limits": "There is no silicon channel, gate metal or fixed charge, and the layer was put at the interface by hand. The potentials have no explicit long-range electrostatics. PET-MAD's energies favour large dipoles more than r²SCAN's do, so it probably exaggerates differences between layers. The slab's free faces can set its gap. The melt's height is fixed by an assumed volume for each oxide, which the added thickness mostly repeats.", "note": "This is one small glass. Its step scatters from glass to glass by 0.6 to 1.2 V, depending on the layer, so only the mean of many is a prediction. A state's shares are of its weight inside VASP's PAW spheres, and another division would give other shares.", "zero_of_the_shifts": "The blank only adds HfO₂ to HfO₂, which should shift nothing, yet its vacuum step lies 0.26 ± 0.05 V from that of the stack with no layer, for an unknown cause. So the zero of these shifts is unsure by about that much, and those from the blank were mostly more negative than the measured ones.", "threshold_shift_of_all_cells_V": {"mean": -0.922, "standard_error": 0.08, "cells": 127, "mean_from_the_stack_with_no_layer": -0.654}, "r2SCAN": {"vacuum_step_hafnia_less_silica_eV": -1.037, "slab_gap_eV": 4.244, "highest_filled_state_shares": {"O": 0.96, "Si": 0.01, "Hf": 0.0, "Yb": 0.01, "Ba": 0.02}, "lowest_empty_state_shares": {"O": 0.14, "Si": 0.0, "Hf": 0.86, "Yb": 0.0, "Ba": 0.0}, "threshold_shift_V": -0.644, "largest_force_left_eV_per_angstrom": 0.167, "dopants": {"Ba": {"effective_coordination_number": 6.65, "oxygen_bond_angstrom": 2.782, "share_of_its_oxygens_on_Si": 0.7, "share_of_its_oxygens_on_Hf": 0.41}, "Yb": {"effective_coordination_number": 5.43, "oxygen_bond_angstrom": 2.212, "share_of_its_oxygens_on_Si": 0.61, "share_of_its_oxygens_on_Hf": 0.39}}, "Si_O_Si_bridges": 39, "oxygens_on_one_Si": 18, "O_O_bonds": 0}, "structure_from_the_learned_potentials": {"cell_angstrom": [10.5, 10.5, 29.0], "elements": "O O Si O O Si O Si Si O O O Si O O O O O O O O O O Si O O O O O Si Si O Si Si O O O O Si O O O O Si Si O Si Si Si O O Si Si O Si O O O Si O O O Si O Si O O Si O O O Si O O Hf O O O Hf O Hf O O O O O O Hf O O Hf O O O O O Hf O Hf O Hf O Hf O Hf Hf O Hf Hf Hf O Hf O O Hf O O Hf O Hf O Hf O O O O O O O O Hf Hf O Hf O O O O Hf O Hf O O O Yb O O O Ba Ba O Yb O Ba O O O O Yb Ba O Yb", "tags": "101110010000011110111100011001100101111000100010100000101101001000011010121221211211122112111121122211222212222121212122112212211112111222211212111111111111111111", "positions_angstrom": [[6.942, 7.614, 11.572], [4.267, 9.809, 8.924], [0.8, 2.564, 12.616], [0.015, 2.496, 14.058], [0.121, 1.276, 11.788], [1.011, 0.326, 6.876], [6.202, 9.382, 7.003], [9.677, 10.49, 12.174], [4.406, 6.244, 7.345], [1.91, 1.123, 5.775], [3.037, 5.492, 7.736], [6.726, 3.792, 5.316], [10.164, 8.204, 6.764], [1.042, 6.229, 10.201], [8.853, 0.48, 13.57], [9.478, 0.856, 16.144], [6.63, 3.96, 10.062], [7.624, 4.59, 7.734], [2.224, 9.185, 10.552], [4.792, 0.708, 12.962], [2.387, 2.578, 12.967], [0.554, 3.987, 11.776], [8.337, 10.475, 7.994], [10.288, 6.881, 9.305], [7.386, 8.302, 9.042], [1.742, 3.871, 9.407], [8.55, 9.82, 11.155], [5.408, 3.419, 7.597], [9.9, 5.67, 8.299], [1.76, 8.942, 12.129], [3.969, 10.175, 13.886], [10.489, 1.35, 7.582], [3.357, 1.663, 6.302], [1.628, 4.766, 10.761], [8.288, 2.269, 6.662], [10.222, 4.035, 16.446], [3.118, 4.722, 11.41], [2.137, 7.494, 12.619], [7.974, 8.314, 10.6], [9.252, 4.658, 5.812], [2.946, 2.609, 7.583], [0.332, 9.541, 6.151], [2.545, 9.991, 13.091], [2.288, 4.052, 7.911], [7.985, 3.82, 6.344], [8.599, 2.178, 9.298], [7.503, 2.578, 10.492], [4.647, 9.438, 7.383], [2.79, 10.326, 9.484], [0.233, 6.815, 6.129], [1.908, 10.267, 8.101], [6.268, 4.406, 8.587], [8.918, 1.454, 7.9], [4.84, 5.424, 5.979], [1.242, 4.543, 16.64], [10.433, 8.205, 8.378], [0.177, 9.251, 12.437], [6.272, 1.598, 10.888], [7.622, 9.087, 7.657], [9.247, 7.259, 10.492], [4.16, 0.255, 6.53], [5.475, 5.844, 8.554], [9.303, 1.694, 14.766], [4.175, 7.852, 7.136], [10.364, 5.351, 6.767], [8.543, 8.26, 6.604], [1.026, 4.237, 6.91], [5.24, 7.302, 14.627], [4.455, 6.158, 13.794], [4.233, 2.712, 5.386], [8.175, 2.94, 11.902], [5.255, 3.833, 6.001], [5.333, 2.361, 18.022], [6.851, 0.635, 23.624], [6.848, 2.418, 19.508], [6.854, 4.134, 23.634], [1.6, 0.633, 23.625], [8.164, 4.01, 19.942], [2.895, 9.375, 23.256], [0.006, 2.32, 18.394], [6.989, 5.693, 19.602], [9.621, 2.383, 21.865], [5.826, 9.356, 17.921], [0.566, 7.568, 19.893], [4.793, 3.914, 16.035], [9.292, 7.635, 23.677], [6.899, 5.881, 21.672], [4.279, 4.25, 18.115], [5.74, 5.752, 18.057], [6.896, 9.385, 21.667], [1.982, 5.947, 19.605], [1.99, 5.12, 15.354], [3.208, 9.065, 17.827], [0.631, 9.406, 17.975], [6.9, 2.391, 21.67], [2.866, 0.863, 18.999], [9.542, 4.169, 18.4], [1.648, 5.879, 21.672], [2.898, 2.379, 23.258], [6.852, 7.636, 23.626], [6.952, 9.586, 19.541], [8.166, 0.824, 19.317], [8.147, 9.381, 23.251], [4.368, 9.377, 21.865], [0.234, 0.633, 22.151], [8.148, 2.381, 23.255], [6.062, 7.636, 19.913], [8.148, 5.882, 23.258], [2.896, 5.876, 23.26], [0.233, 7.632, 22.152], [4.041, 7.629, 23.682], [6.454, 2.763, 16.212], [4.046, 4.127, 23.684], [0.757, 5.739, 17.849], [5.482, 7.629, 22.155], [9.937, 7.725, 16.105], [4.37, 5.879, 21.872], [9.829, 0.457, 18.23], [1.599, 7.628, 23.628], [0.237, 4.132, 22.155], [5.623, 4.116, 19.978], [2.024, 9.431, 19.467], [9.292, 0.629, 23.676], [9.619, 9.383, 21.859], [4.67, 7.518, 16.125], [4.04, 0.624, 23.678], [1.65, 2.389, 21.671], [8.621, 6.11, 18.482], [3.017, 4.084, 19.769], [0.518, 0.509, 20.022], [4.569, 7.593, 18.193], [5.487, 4.131, 22.159], [3.184, 7.651, 19.875], [1.728, 2.464, 19.486], [6.097, 0.933, 15.799], [4.372, 2.381, 21.871], [1.646, 9.38, 21.668], [9.296, 4.13, 23.678], [5.482, 0.629, 22.152], [7.8, 3.096, 17.682], [9.97, 7.593, 18.0], [1.603, 4.132, 23.633], [3.25, 6.004, 17.964], [9.62, 5.882, 21.868], [4.054, 2.318, 11.579], [6.824, 7.054, 14.563], [3.535, 0.016, 15.386], [4.828, 8.743, 13.839], [7.701, 9.123, 15.699], [8.007, 5.511, 12.869], [8.569, 9.041, 18.364], [4.348, 0.354, 17.295], [2.247, 3.488, 17.456], [1.958, 7.858, 15.319], [7.971, 2.654, 14.753], [5.752, 0.646, 20.065], [0.444, 4.268, 19.991], [5.368, 3.31, 13.196], [3.656, 4.27, 14.188], [4.33, 7.092, 11.281], [2.971, 1.202, 10.224], [6.702, 1.718, 13.075]]}, "structure_after_r2SCAN": {"cell_angstrom": [10.5, 10.5, 29.0], "elements": "O O Si O O Si O Si Si O O O Si O O O O O O O O O O Si O O O O O Si Si O Si Si O O O O Si O O O O Si Si O Si Si Si O O Si Si O Si O O O Si O O O Si O Si O O Si O O O Si O O Hf O O O Hf O Hf O O O O O O Hf O O Hf O O O O O Hf O Hf O Hf O Hf O Hf Hf O Hf Hf Hf O Hf O O Hf O O Hf O Hf O Hf O O O O O O O O Hf Hf O Hf O O O O Hf O Hf O O O Yb O O O Ba Ba O Yb O Ba O O O O Yb Ba O Yb", "tags": "101110010000011110111100011001100101111000100010100000101101001000011010121221211211122112111121122211222212222121212122112212211112111222211212111111111111111111", "positions_angstrom": [[6.925, 7.689, 11.564], [4.267, 9.809, 8.924], [0.887, 2.536, 12.45], [0.159, 2.43, 13.906], [0.188, 1.262, 11.613], [1.011, 0.326, 6.876], [6.202, 9.382, 7.003], [9.722, 10.51, 12.035], [4.406, 6.244, 7.345], [1.91, 1.123, 5.775], [3.037, 5.492, 7.736], [6.726, 3.792, 5.316], [10.164, 8.204, 6.764], [1.065, 6.252, 10.163], [8.892, 0.523, 13.411], [9.531, 0.872, 15.926], [6.62, 3.959, 10.065], [7.624, 4.59, 7.734], [2.205, 9.138, 10.472], [4.79, 0.655, 12.71], [2.478, 2.553, 12.755], [0.586, 3.989, 11.702], [8.337, 10.475, 7.994], [10.288, 6.881, 9.305], [7.386, 8.302, 9.042], [1.834, 3.89, 9.43], [8.585, 9.838, 11.042], [5.408, 3.419, 7.597], [9.9, 5.67, 8.299], [1.74, 8.884, 12.042], [3.997, 10.156, 13.686], [10.489, 1.35, 7.582], [3.357, 1.663, 6.302], [1.665, 4.818, 10.76], [8.288, 2.269, 6.662], [10.285, 4.032, 16.106], [3.142, 4.832, 11.44], [2.134, 7.441, 12.529], [7.987, 8.323, 10.585], [9.252, 4.658, 5.812], [2.946, 2.609, 7.583], [0.332, 9.541, 6.151], [2.543, 9.94, 12.972], [2.288, 4.052, 7.911], [7.985, 3.82, 6.344], [8.599, 2.178, 9.298], [7.492, 2.546, 10.447], [4.647, 9.438, 7.383], [2.778, 10.307, 9.466], [0.233, 6.815, 6.129], [1.908, 10.267, 8.101], [6.268, 4.406, 8.587], [8.918, 1.454, 7.9], [4.84, 5.424, 5.979], [1.305, 4.564, 16.275], [10.433, 8.205, 8.378], [0.174, 9.242, 12.346], [6.258, 1.553, 10.75], [7.622, 9.087, 7.657], [9.231, 7.239, 10.475], [4.16, 0.255, 6.53], [5.475, 5.844, 8.554], [9.374, 1.755, 14.579], [4.175, 7.852, 7.136], [10.364, 5.351, 6.767], [8.543, 8.26, 6.604], [1.026, 4.237, 6.91], [5.317, 7.31, 14.387], [4.733, 6.152, 13.416], [4.233, 2.712, 5.386], [8.176, 2.839, 11.848], [5.255, 3.833, 6.001], [5.399, 2.357, 17.613], [6.941, 0.611, 23.206], [6.917, 2.407, 19.106], [6.944, 4.11, 23.216], [1.69, 0.609, 23.207], [8.237, 3.971, 19.57], [2.985, 9.351, 22.838], [0.056, 2.294, 18.07], [7.074, 5.661, 19.206], [9.711, 2.359, 21.447], [5.946, 9.318, 17.504], [0.644, 7.551, 19.526], [4.812, 4.001, 15.711], [9.382, 7.611, 23.259], [6.989, 5.857, 21.254], [4.35, 4.266, 17.74], [5.824, 5.749, 17.68], [6.986, 9.361, 21.249], [2.05, 5.922, 19.221], [2.051, 5.158, 14.999], [3.334, 9.079, 17.53], [0.728, 9.351, 17.591], [6.99, 2.367, 21.252], [2.918, 0.865, 18.633], [9.594, 4.119, 18.03], [1.738, 5.855, 21.254], [2.988, 2.355, 22.84], [6.942, 7.612, 23.208], [7.029, 9.569, 19.144], [8.204, 0.818, 18.886], [8.237, 9.357, 22.833], [4.458, 9.353, 21.447], [0.324, 0.609, 21.733], [8.238, 2.357, 22.837], [6.141, 7.617, 19.522], [8.238, 5.858, 22.84], [2.986, 5.853, 22.842], [0.323, 7.608, 21.734], [4.131, 7.605, 23.264], [6.452, 2.845, 15.839], [4.136, 4.103, 23.266], [0.849, 5.78, 17.452], [5.572, 7.605, 21.737], [9.937, 7.732, 15.783], [4.46, 5.855, 21.454], [9.917, 0.407, 17.918], [1.689, 7.605, 23.21], [0.326, 4.108, 21.737], [5.706, 4.096, 19.575], [2.094, 9.399, 19.096], [9.382, 0.605, 23.258], [9.709, 9.359, 21.441], [4.594, 7.438, 15.818], [4.13, 0.6, 23.26], [1.74, 2.365, 21.253], [8.721, 6.07, 18.146], [3.09, 4.066, 19.394], [0.592, 0.454, 19.641], [4.646, 7.569, 17.861], [5.577, 4.107, 21.741], [3.251, 7.619, 19.513], [1.808, 2.474, 19.087], [6.186, 1.024, 15.277], [4.462, 2.358, 21.453], [1.736, 9.356, 21.25], [9.386, 4.106, 23.26], [5.572, 0.605, 21.734], [7.812, 3.154, 17.309], [10.032, 7.552, 17.658], [1.693, 4.108, 23.215], [3.331, 5.994, 17.631], [9.71, 5.858, 21.45], [4.164, 2.266, 11.412], [6.898, 7.079, 14.496], [3.598, 0.032, 15.181], [4.886, 8.75, 13.626], [7.821, 9.167, 15.376], [7.719, 5.361, 12.778], [8.684, 9.017, 18.086], [4.455, 0.356, 17.037], [2.29, 3.505, 17.108], [1.979, 7.948, 15.171], [8.074, 2.745, 14.531], [5.812, 0.623, 19.639], [0.523, 4.269, 19.59], [5.456, 3.269, 13.077], [3.684, 4.376, 13.801], [4.363, 7.227, 11.074], [2.939, 1.193, 10.177], [6.72, 1.576, 13.003]]}, "run_times": ["melt and quench of 2 cells with the learned potential PET-MAD, 64 runs (162 atoms): 2,030 to 5,521 s each on 4 vCPUs (AMD EPYC, Intel Xeon).", "r²SCAN relaxation in VASP, 128 runs (162 atoms): 865 to 6,816 s each on 16 vCPUs (AMD EPYC, Intel Xeon).", "HSE06 single point in VASP, 4 runs (162 atoms): 1,138 to 2,024 s each on 16 vCPUs (AMD EPYC, Intel Xeon)."]}